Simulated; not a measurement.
{"formula": "AlCr3VS8", "space_group": "R3m", "property": "surface energy and band edges", "of": {"face": "(1 2 -3 2)", "terminations": ["S, with CrS (out of Cr2S3) at 0.18 Å, VS2 (out of CrVS4) at 1.26 Å and Al at 1.78 Å beneath it as cut", "CrS2 (out of CrVS4), with CrS2 (out of Cr2S3) at 1.12 Å and Al at 1.67 Å beneath it as cut"]}, "method": {"name": "r²SCAN on a slab, with HSE06 for the band edges that are marked so", "program": "dft", "known_error": "Magnets with a gap are untested, and on ten faces of other crystals ionisation energies were on average 0.8 eV too low in r²SCAN and 0.4 eV off in HSE06, and up to 1.7 and 1.1 too low."}, "notes": ["The slab was started in the crystal's magnetic order, and no other was tried at the face.", "The moments are sizes, for each element's outermost atoms, however deep those lie. Each is within a sphere whose radius is about 0.4 of its atom's shortest bond, so a change in that bond at the face changes the value by that alone.", "The cut isn't flat, but goes round some atoms.", "The cut breaks 8.4 Cr–S (2.45 to 2.47 Å) and 2.8 V–S (2.58 Å) bonds per nm², for the two new faces together.", "The slab's two sides differ, so its energy and stress are their means, and any pair of numbers is in the order of the terminations.", "The slab's atoms weren't shaken in DFT, so any distortion that orders the orbitals at the face may have been missed. In our tests with a U on six faces whose ions have a choice of orbitals, shaking lowered two surface energies, by 12 and 23%.", "The slab is bare and stoichiometric. A learned potential (PET-OMat) chose its cut and starting positions, from which r²SCAN relaxed it, with its middle held. A reconstruction may have been missed.", "The remaining notes are on the crystal's structure and ground state.", "r²SCAN can choose the wrong magnetic order, or give one to a crystal that really has none."], "caution": "Some of these results are doubtful; see the notes after them.", "structure": {"cell": {"a": 6.978, "c": 16.875}, "sites": [["Al", "3a", 0, 0, 0], ["Cr", "9b", 0.1568, 0.8432, 0.4587], ["V", "3a", 0, 0, 0.6041], ["S", "3a", 0, 0, 0.3776], ["S", "3a", 0, 0, 0.8659], ["S", "9b", 0.1547, 0.8453, 0.7087], ["S", "9b", 0.1701, 0.8299, 0.2054]], "relaxed_in": "r²SCAN", "starting_structure": "a calculated one, made by putting other elements into a structure from the Materials Project or the Crystallography Open Database and relaxing it with the learned potential PET-OMat", "slab": {"atoms": 208, "thickness_A": 17.7, "surface_cell": {"a": 12.0, "b": 18.3, "gamma": 78.1}}}, "values": {"mean_surface_energy_J_per_m2": 0.65, "ionisation_energy_eV": [6.1, 5.9], "electron_affinity_eV": [5.59, 5.38], "ionisation_energy_hse06_eV": [6.66, 6.47], "electron_affinity_hse06_eV": [5.19, 5.0], "mean_tensile_surface_stress_averaged_over_directions_N_per_m": 0.5, "outer_atoms_move_out_from_slab_middle_A": [{"S": -0.02}, {"Cr": -0.32, "S": -0.07}], "moment_within_spheres_of_topmost_atoms_μB": [{"Cr": 2.62, "V": 0.94}, {"Cr": 2.6, "V": 0.89}], "their_moment_within_spheres_in_the_crystal_μB": [{"Cr": 2.61, "V": 0.9}, {"Cr": 2.61, "V": 0.9}]}, "ground_state": {"method": "r²SCAN", "program": "dft", "energy_above_hull_meV_per_atom": 6, "magnetic_order": "antiferromagnetic"}, "notes_on_the_results": {"notes": ["Those differ slightly, which adds to the error of any difference between the runs, and can by itself fail a check.", "The remaining notes are on the crystal's structure and ground state.", "In its magnetic order, a distortion strains the crystal by up to 0.5% and shifts atoms by up to 0.03 Å, which is averaged out in the structure that is given.", "Without a U, the gap in r²SCAN of a compound with moments on an open d shell can be several times too narrow."]}, "run_times": {"this_property": ["The learned potential PET-OMat, first guess at the structure, which DFT may not use (26 atoms): 10 s on 4 vCPUs (AMD EPYC).", "The learned potential PET-OMat, screening and relaxations of candidate slabs, 7 runs: from 9 s (at most 96 atoms) to 4.5 min (at most 200 atoms, 4 faces) on 16 vCPUs (AMD EPYC), summing to 17 min.", "r²SCAN single point, 16 runs (spin-polarised): from 38 s (78 atoms, 4 k-points, cell with vacuum) to 20 min (208 atoms, 6 k-points, cell with vacuum) on 16 vCPUs, summing to 89 min.", "r²SCAN single point, 2 runs (156 atoms, 20 k-points, spin-polarised, cell with vacuum): 13 to 36 min each on 32 vCPUs (Intel Xeon).", "r²SCAN relaxation in a fixed cell (78 atoms, 4 k-points, spin-polarised, cell with vacuum, 9 steps): 38 min on 16 vCPUs (AMD EPYC).", "r²SCAN relaxation in a fixed cell, 4 runs (4 k-points, spin-polarised, cell with vacuum): from 2.6 min (130 atoms, 6 steps) to 8.9 min (130 atoms, 7 steps) on 16 vCPUs (AMD EPYC), summing to 23 min.", "r²SCAN relaxation in a fixed cell, 2 runs (spin-polarised, cell with vacuum): 11 min (156 atoms, 12 k-points, 3 steps) and 17 min (208 atoms, 4 k-points, 7 steps) on 32 vCPUs (Intel Xeon).", "r²SCAN single point with band energies, 4 runs (spin-polarised): from 11 s (26 atoms, 18 k-points, bands at 1 k-point) to 18 min (208 atoms, 6 k-points, bands at 10 k-points, cell with vacuum) on 16 vCPUs (AMD EPYC), summing to 26 min.", "r²SCAN single point with band energies (156 atoms, 20 k-points, bands at 14 k-points, spin-polarised, cell with vacuum): 19 min on 32 vCPUs (Intel Xeon).", "HSE06 single point, 2 runs (spin-polarised): 69 s (26 atoms, 18 k-points) and 12 min (78 atoms, 4 k-points, cell with vacuum) on 16 vCPUs (AMD EPYC).", "HSE06 single point, 2 runs (spin-polarised, cell with vacuum): 12 min (130 atoms, 2 k-points) and 13 min (104 atoms, 4 k-points) on 32 vCPUs (Intel Xeon).", "Together these used 119 vCPU-hours.", "These runs were for 4 cuts of its faces together."]}}